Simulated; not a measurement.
{"formula": "Rb4U3PuSe8", "space_group": "R-3m", "property": "Bader charges", "method": {"name": "r²SCAN+rVV10, with Bader's analysis of the density", "program": "our DFT code", "known_error": "In our tests on over 100 crystals, our DFT code's and VASP's mean charges of an element differed by 0.01 e in the median, and by about 0.3 e at most, in perchlorates, where our DFT code's match a calculation with all the electrons."}, "notes": ["A Bader charge is not an oxidation state: in a salt it's usually smaller, and in an alloy it also counts how the atoms share the space.", "Our own script averages the atoms' charges, and gives any maximum of the density on a bond between two like atoms of a non-metal or metalloid to those atoms.", "The values leave out spin–orbit coupling.", "The remaining notes are on the crystal's structure and ground state.", "A partly filled 5f shell has several states in r²SCAN, and a calculation can end in one that is up to 0.1 eV per atom above the lowest, with another gap and another ranking of the magnetic orders.", "The ground state's moments on uranium and plutonium are the spins alone, without the orbital moments that spin–orbit coupling brings. The real moments on uranium and plutonium, and their order, may be quite different, or they may vanish.", "r²SCAN puts the filled 5f levels of uranium and plutonium too high and the empty ones too low, which can close a gap, and then makes its magnetic order unreliable.", "r²SCAN+rVV10 can give a metal moments that are too large, or that the real one lacks, and can choose the wrong order."], "caution": "Some of these results are doubtful; see the notes after them.", "structure": {"cell": {"a": 8.634, "c": 23.721}, "sites": [["Rb", "3a", 0, 0, 0], ["Rb", "9e", 0.5, 0, 0], ["U", "9d", 0.5, 0, 0.5], ["Pu", "3b", 0, 0, 0.5], ["Se", "6c", 0, 0, 0.2342], ["Se", "18h", 0.1659, 0.8341, 0.0994]], "relaxed_in": "r²SCAN+rVV10", "starting_structure": "a calculated one from the Alexandria database"}, "values": {"mean_charges_e": null}, "ground_state": {"method": "r²SCAN+rVV10", "program": "our DFT code", "energy_above_hull_meV_per_atom": 0, "magnetic_order": "ferromagnetic", "kind_of_order_is_decided_in_this_method": false}, "notes_on_the_results": {"notes": ["A run for this analysis departs from the ground state's: a moment differs by 5.26 μB. So one of the two isn't converged, or they are in different states. For that reason its figures, which follow, don't count as the crystal's values.", "Bader charges, in e, as each element's mean: Rb +0.78, U +1.85, Pu +1.68 and Se −1.30.", "The atoms' regions have mean volumes, in Å³, of: Rb 28.6, U 22.9, Pu 22.5 and Se 38.1.", "The remaining notes are on the crystal's structure and ground state.", "The ground state's bands, in r²SCAN+rVV10, touch or overlap only slightly, and that functional can close a real gap.", "Spin–orbit coupling takes the ground state's density of states at the Fermi level from 0.19 to 0.36 per eV per atom."]}, "run_times": {"this_property": ["Our DFT code, r²SCAN+rVV10 single point with Bader charges, with its SCF unconverged (16 atoms, 420 k-points, spin-polarised): 17 min on 16 vCPUs (Intel Xeon).", "Our DFT code, r²SCAN+rVV10 single point with Bader charges (16 atoms, 420 k-points, spin-polarised): 91 min on 32 vCPUs (Intel Xeon).", "Together these used 53 vCPU-hours."]}}